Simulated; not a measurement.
{"material": "amorphous Al₅₅Si₂₆B₁₉ oxide", "nominal_atomic_percent": {"Al": 20.91, "B": 7.22, "O": 61.98, "Si": 9.89}, "how_its_cells_were_made": "The learned potential PET-MAD-S 1.6 cooled 6 melts of about 100 atoms (starting temperature 3900 to 4500 K) at 110 to 120 K/ps, with its pressure corrected to DFT's, to 45% of their starting temperature, and then to 300 K in a few ps. VASP, in r²SCAN+rVV10 without spin, then relaxed each glass's atoms and volume at 0 K. Springs kept the hot anions from pairing. So fast a quench leaves more disorder than a real glass has, and the composition may really crystallise or unmix.", "cell": "Number 5 of 6. One cell's values scatter about the glass's.", "atoms_in_the_cell": {"Al": 21, "B": 7, "O": 62, "Si": 10}, "structure": {"method": "A learned potential's quench, last relaxed in r²SCAN+rVV10 by our DFT code.", "cubic_cell_side_angstrom": 10.576, "positions_angstrom": {"Al": [[9.96, 6.88, 4.02], [5.09, 7.76, 4.62], [6.07, 2.59, 9.81], [10.08, 3.05, 5.72], [0.86, 0.09, 6.44], [4.96, 3.79, 7.15], [7.02, 5.92, 5.48], [5.71, 0.74, 7.64], [0.1, 4.62, 8.47], [9.49, 9.89, 4.51], [6.43, 0.01, 4.12], [1.28, 1.52, 3.78], [9.4, 9.47, 1.69], [8.49, 0.67, 9.47], [9.97, 6.3, 6.54], [2.86, 0.2, 9.35], [3.11, 3.94, 9.19], [2.1, 7.97, 5.51], [3.48, 10.24, 5.16], [4.61, 8.82, 9.46], [8.02, 1.18, 1.99]], "B": [[5.46, 0.78, 1.56], [7.66, 4.0, 2.08], [3.7, 1.95, 5.67], [0.88, 7.26, 8.92], [6.92, 9.07, 6.06], [0.6, 4.29, 3.28], [3.1, 8.23, 2.91]], "O": [[0.34, 9.29, 0.79], [4.47, 10.46, 8.74], [3.99, 5.29, 2.56], [0.43, 0.34, 4.71], [3.48, 5.07, 7.84], [6.53, 9.91, 7.0], [10.39, 5.33, 3.45], [7.63, 6.63, 10.0], [6.04, 6.62, 1.43], [8.67, 0.39, 0.6], [8.12, 8.32, 1.42], [2.86, 9.21, 10.21], [8.76, 9.71, 8.79], [6.43, 7.77, 5.9], [0.54, 8.51, 8.46], [3.02, 4.63, 0.16], [9.01, 0.16, 3.02], [4.34, 7.81, 3.04], [4.17, 0.34, 1.72], [4.26, 0.89, 6.38], [0.64, 7.03, 5.42], [9.48, 4.78, 9.6], [6.38, 4.24, 2.51], [6.46, 0.23, 2.36], [6.95, 4.04, 9.89], [5.96, 8.7, 10.46], [9.97, 9.64, 6.45], [8.67, 2.08, 5.7], [2.87, 1.34, 4.67], [8.99, 7.37, 7.5], [9.77, 1.83, 8.98], [5.63, 5.49, 6.81], [2.31, 7.9, 1.86], [1.55, 4.25, 2.32], [9.92, 8.5, 3.44], [4.59, 3.02, 8.8], [6.38, 1.67, 4.53], [7.26, 4.21, 5.26], [6.87, 1.25, 8.98], [3.81, 3.24, 5.91], [2.27, 9.55, 6.33], [4.36, 7.52, 8.36], [3.69, 7.12, 5.86], [2.55, 8.9, 4.04], [5.04, 9.62, 4.65], [2.73, 1.56, 10.4], [8.33, 4.96, 1.36], [0.49, 3.13, 4.16], [6.24, 2.52, 6.91], [8.26, 2.82, 2.35], [1.63, 1.09, 2.18], [1.38, 3.36, 8.73], [1.5, 0.54, 8.29], [1.35, 7.09, 10.17], [10.11, 4.48, 6.76], [0.56, 1.95, 6.68], [7.68, 9.59, 4.95], [0.75, 6.2, 8.06], [8.73, 6.41, 5.19], [3.62, 2.81, 1.98], [5.87, 1.77, 0.76], [5.94, 6.26, 4.08]], "Si": [[4.3, 6.39, 7.28], [8.09, 5.1, 10.32], [3.05, 4.3, 1.72], [6.97, 7.63, 0.55], [2.99, 1.45, 1.41], [5.58, 5.64, 2.59], [1.63, 8.43, 0.51], [0.62, 1.92, 8.34], [7.16, 2.65, 5.53], [9.6, 8.8, 7.85]]}}, "density": {"method": "The volume that VASP's r²SCAN+rVV10 gave after the learned potential's quench.", "known_error": "It was 4% from the measured density (root mean square) in 45 oxide glasses and dense films.", "g_per_cm3": 2.69}, "thermal_conductivity": {"method": "Calculated by the harmonic theory of Allen and Feldman, in r²SCAN+rVV10 without spin, by our plane-wave PAW DFT code. That relaxed the cell's atoms again at its volume, to 0.003 eV/Å, and found its force constants by perturbation theory, at 500 eV and Γ. They were interpolated to 4×4×4 wavevectors, with the long-ranged forces of the Born charges. A mode's diffusivity sums its couplings to the others by the heat flux, and we gave that sum's delta function a Gaussian's standard deviation of 1.6 meV, which is four spacings of the lower half of the modes. The modes have Bose–Einstein statistics, and the structure is frozen at every temperature. Anharmonicity, the long free paths of sound waves, any electrons' heat and a film's interfaces are left out.", "known_error": "It usually reads low, and it failed its check on films. For about 55 bulk oxide glasses at room temperature, it gave a median 0.8 of the measured value, and 0.65 to 1.1 for eight in ten. About a quarter of those were measured as diffusivities, which we multiplied by our own heat capacities. For 19 oxide and nitride films the median was 0.8 too, but that range was 0.5 to 1.6, and it predicted the changes between one laboratory's films no better than assuming none. In–Zn and In–Ga–Zn oxides read 0.45 to 0.75, and no oxide of Hf or Zr could be checked. Other temperatures are nearly unchecked, and the cold values can be much lower still, as Si₃N₄'s was at 100 K.", "at_300_k_w_per_m_k": 1.02, "along_x_y_and_z_at_300_k_w_per_m_k": [0.98, 1.11, 0.986], "by_temperature_w_per_m_k": {"100 K": 0.452, "150 K": 0.666, "200 K": 0.824, "250 K": 0.939, "300 K": 1.02, "400 K": 1.14, "500 K": 1.21, "600 K": 1.25}}, "dielectric_response": {"method": "Perturbation theory in r²SCAN+rVV10 by our DFT code, on a shifted 2×2×2 mesh, with the ions' part from the harmonic modes at Γ. One soft mode can dominate that part in a cell.", "known_error": "These weren't themselves checked against measurements. In 356 oxide cells both constants were a median 2% above those of a method in VASP, whose static constant erred by about 25% against measured oxides. That one was 1.6 to 1.8 times too high for five of nine films with much La or Zr, and only 0.4 to 0.6 of the four highest measured constants, those of Nb₂O₅, SrTa₂O₆, LaLuO₃ and a bismuth borate.", "electronic_dielectric_constant": 2.52, "static_dielectric_constant": 6.05, "mean_born_charges_e": {"Al": 2.77, "B": 2.17, "O": -1.7, "Si": 3.2}}, "run_times": ["r²SCAN+rVV10 relaxation, perturbation theory with a field and Allen–Feldman sums in our DFT code (100 atoms): 405 s on 16 vCPUs (AMD EPYC)."]}